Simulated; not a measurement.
{"formula": "Cs2TeBr6", "space_group": "Fm-3m", "property": "the gap in a hybrid made for molecules, with unscreened exchange at long range", "method": {"name": "a long-range corrected hybrid, starting from the crystal as relaxed in r²SCAN+rVV10", "program": "dft", "settings": {"hybrid": "CAM-B3LYP"}, "run_in": "CAM-B3LYP", "as_run": ["The DFT code calculated the crystal as relaxed in r²SCAN+rVV10, with no atom moved, in CAM-B3LYP, which has 19% exact exchange at short range and 65% at long range, with parameters fitted to molecules."], "in_general": "CAM-B3LYP (Yanai et al., 2004) and LC-ωPBE (Vydrov and Scuseria, 2006) lack a crystal's screening. Spin–orbit coupling and zero-point motion are left out. Allowing for those, in our tests CAM-B3LYP's gaps were 1 to 3 eV too wide in semiconductors and main-group oxides, and LC-ωPBE's 4 to 5, reaching 5 and 7 with partly filled d shells. CAM-B3LYP was within about 1 eV in alkali halides and alkaline-earth fluorides. The DFT code gives the levels and the moments. Our own scripts find the band edges, taking levels between the k-mesh's points from a like hybrid of shorter range."}, "notes": ["The DFT code calculated the crystal as relaxed in r²SCAN+rVV10, with no atom moved, in CAM-B3LYP, which has 19% exact exchange at short range and 65% at long range, with parameters fitted to molecules."], "values": {"band_gap_by_CAM-B3LYP_in_eV": 4.88}, "structure": {"cell": {"a": 10.866}, "sites": [["Cs", "8c", 0.25, 0.25, 0.25], ["Te", "4a", 0, 0, 0], ["Br", "24e", 0.2499, 0, 0]], "relaxed_in": "r²SCAN+rVV10", "starting_structure": "a measured one from the Crystallography Open Database"}, "notes_on_the_results": {"notes": ["Band gap (CAM-B3LYP): 4.88 eV, indirect, from W to L. The least direct gap is 5.23 eV, at L. r²SCAN+rVV10's own gap is 2.10 eV, and its least direct gap is 2.38 eV."]}, "run_times": {"this_calculation": ["CAM-B3LYP single point (9 atoms, 3×3×3 k-mesh): 17 s on 16 vCPUs (Intel Xeon).", "The DFT code, double-range-separated hybrid single point with band energies (9 atoms, 3×3×3 k-mesh, bands at 3 k-points): 44 s on 16 vCPUs (Intel Xeon).", "Together these used 16 vCPU-minutes."]}}